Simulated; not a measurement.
{"formula": "Bi12GeO20", "space_group": "I23", "property": "the elastic constants, and the bulk, shear and Young's moduli", "method": {"name": "small strains, starting from the crystal as relaxed in r²SCAN", "program": "our DFT code", "run_in": "r²SCAN", "as_run": ["Our DFT code strained the relaxed crystal, in r²SCAN."], "in_general": "The cell is strained slightly along each independent direction, its atoms are relaxed, and the elastic constants are read from the stresses, in the ground state's own method and magnetic order. The moduli are Hill's means for a dense polycrystal at 0 K. They say how a perfect crystal gives at first, and nothing of when it yields or breaks. Our DFT code, VASP or ABINIT gives the forces and stresses, and our own scripts fit the constants to them. Outside our DFT code they also relax the atoms, and they correct VASP's stress for its cutoff."}, "notes": ["Our DFT code strained the relaxed crystal, in r²SCAN."], "structure": {"cell": {"a": 10.191}, "sites": [["Bi", "24f", 0.0165, 0.1762, 0.6813], ["Ge", "2a", 0, 0, 0], ["O", "8c", 0.1003, 0.1003, 0.1003], ["O", "8c", 0.3049, 0.3049, 0.3049], ["O", "24f", 0.0127, 0.3663, 0.2515]], "relaxed_in": "r²SCAN", "starting_structure": "a measured one from the Crystallography Open Database"}, "values": {"bulk_modulus_in_GPa": 62, "shear_modulus_in_GPa": 33, "Young's_modulus_in_GPa": 84}, "notes_on_the_results": {"notes": ["Elastic constants in GPa (atoms relaxed under strains of about 1%): C₁₁ = 128, C₁₂ = 29.4, C₄₄ = 25.2.", "A polycrystal, by Hill's mean: bulk modulus 62.2 GPa, shear modulus 33.1 GPa, Young's modulus 84.3 GPa, Poisson's ratio 0.27."]}, "run_times": {"this_calculation": ["Our DFT code, r²SCAN relaxation in a fixed cell for the elastic constants, 3 runs (33 atoms, 32 k-points): from 21 s (1 step) to 4.1 min (9 steps) on 16 vCPUs, summing to 6.0 min."]}}